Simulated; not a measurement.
{"material": "HfAl₃ on AlN(000-1)", "family": "contacts to nitride semiconductors", "design": {"semiconductor": "AlN", "face": "(000-1)", "contact": "HfAl3"}, "name": "HfAl₃ on AlN(000-1)", "semiconductor": "AlN", "semiconductor_face": "(000-1)", "contact": "HfAl3", "contact_structure": "D0₂₃", "contact_space_group": "I4/mmm", "spin": "none, so any magnetic order is left out", "terminating_element": null, "segregated_element": null, "method": "Periodic cells of alternating semiconductor and contact, each with two interfaces and its own orientation of the contact, which takes the strain. The learned potential PET-MAD chose each cell's endings and arrangement. Our DFT code then relaxed all but the semiconductor's middle in r²SCAN (PAW, 480 eV). A barrier joins r²SCAN's Fermi level to the bulk's HSE06 band edges through the electrostatic potential in that middle, with spin–orbit coupling in the valence edge. It is the named face's, and the interface energy is the mean of that face's and the opposite one's. The interface energy is against the bulk semiconductor and the strained contact, whose strain energy is the learned potential's, at the chemical potentials given, which are in the middle of any range that is left free, and against the pure element for any added atoms. That with no reservoir has each cell at the potentials that favour it least, of those that the two crystals allow. A relaxation has settled once its forces are under 0.12 eV/Å and the next step promises under 0.03 eV, or once they are under 0.35 eV/Å and two steps have gained under 0.03 eV.", "check_against_measurements": {"summary": "This method failed its comparison with measurements on such contacts. Against published electron barriers of 13 contacts on GaN and AlN, it was 1.16 eV off (root mean square), though studies of n-type and p-type layers differ by more than that among themselves. Within one study, the difference between two contacts was 1.00 eV off, which is worse than the 0.42 eV of predicting none. AlGaN₂, BN, most compounds and interface energies are unchecked. That comparison came before the search was made to favour stoichiometric faces, and a rerun of most of its cases was still worse than predicting none. The calculated gaps of GaN and AlN are 3.15 and 5.61 eV, against a measured 3.43 (Liu et al., MRS Proceedings) and 6.02 (Physical Review B 82, 075208, 2010). So these values are this method's, and aren't known to be a real contact's.", "properties": {}}, "notes": ["with one cell, the barrier is that of the arrangement found, and another search could give a different one", "on this polar face the barrier is rough, as the potential's slope in the semiconductor's middle is followed in a straight line to the face", "every interface is clean and at 0 K; the search lets the outer 3 to 4 Å of each crystal mix, which for a reactive metal can take up most or all of the contact, as that may be only 11 Å thick", "the search is short and can miss the lowest arrangement, and the barriers have no image lowering or band bending", "the k-mesh is shifted to leave out the zone's centre, so states at a band's very edge aren't sampled; a negative barrier means that the Fermi level lies in the band, and its size is rough", "VASP supplied the band edges' small steps from the k-mesh to the true extrema, and the spin–orbit shift", "in choosing the cells, any more or less N than a stoichiometric face has was priced at whichever end of the semiconductor's range of chemical potentials favours it least", "the search could add or remove outer atoms, so the element that meets the contact needn't be the one that usually ends this face"], "electron_barrier_eV": 1.8, "hole_barrier_eV": 3.81, "hse06_band_gap_eV": 5.61, "interface_energy_J_per_m2": 1.75, "interface_energy_with_no_reservoir_J_per_m2": 2.03, "values_are": "means over the cells", "cells_without_a_result": 0, "barrier_standard_error_eV": 0.27, "barrier_standard_error_is": "from the 0.27 eV by which such a contact's cells usually scatter", "chemical_potentials_against_the_elements_eV": {"Al": -0.29, "N": -2.97, "Hf": -0.88}, "cells": [{"contact_face": "(001)", "contact_strains_percent": [-0.6, -4.3], "area_angstrom2": 75.2, "formula": "Al150Hf20N81", "electron_barrier_eV": 1.8, "hole_barrier_eV": 3.81, "interface_energy_J_per_m2": 1.75, "rough_electron_barrier_at_the_opposite_face_eV": 2.94, "k_mesh": [6, 2, 1], "largest_force_eV_per_angstrom": 0.021, "relaxation_settled": true, "thickest_mixed_layer_angstrom": 0.0, "contact_atoms": 89, "contact_atoms_over_3.6_angstrom_from_the_semiconductors": 70, "structure_from_the_learned_potential": {"lattice_angstrom": [[4.659, 2.69, 0.0], [-9.318, 10.759, 0.0], [-4.138, 4.592, 42.482]], "species": ["Al", "Hf", "Al", "Al", "Hf", "Hf", "Al", "Al", "Hf", "Hf", "Al", "Al", "Al", "Al", "Al", "Al", "Al", "Al", "Al", "Al", "Al", "Al", "Al", "Al", "Al", "Al", "Al", "Al", "Al", "N", "N", "N", "N", "N", "N", "N", "N", "N", "Al", "Al", "Al", "Al", "Al", "Al", "Al", "Al", "Al", "N", "N", "N", "N", "N", "N", "N", "N", "N", "Al", "Al", "Al", "Al", "Al", "Al", "Al", "Al", "Al", "N", "N", "N", "N", "N", "N", "N", "N", "N", "Al", "Al", "Al", "Al", "Al", "Al", "Al", "Al", "Al", "N", "N", "N", "N", "N", "N", "N", "N", "N", "Al", "Al", "Al", "Al", "Al", "Al", "Al", "Al", "Al", "N", "N", "N", "N", "N", "N", "N", "N", "N", "Al", "Al", "Al", "Al", "Al", "Al", "Al", "Al", "Al", "N", "N", "N", "N", "N", "N", "N", "N", "N", "Al", "Al", "Al", "Al", "Al", "Al", "Al", "Al", "Al", "N", "N", "N", "N", "N", "N", "N", "N", "N", "Al", "Al", "Al", "Al", "Al", "Al", "Al", "Al", "Al", "N", "N", "N", "N", "N", "N", "N", "N", "N", "Al", "Al", "Al", "Al", "Al", "Al", "Al", "Al", "Al", "N", "N", "N", "N", "N", "N", "N", "N", "N", "Al", "Al", "Al", "Al", "Al", "Al", "Al", "Al", "Al", "Hf", "Hf", "Hf", "Hf", "Hf", "Al", "Al", "Al", "Al", "Al", "Al", "Al", "Al", "Al", "Al", "Al", "Al", "Al", "Al", "Al", "Al", "Al", "Al", "Al", "Al", "Hf", "Hf", "Hf", "Hf", "Hf", "Al", "Al", "Al", "Al", "Al", "Al", "Al", "Al", "Al", "Al", "Hf", "Hf", "Hf", "Hf", "Hf", "Al", "Al", "Al", "Al", "Al", "Al", "Al", "Al", "Al", "Al", "Al", "Al", "Al", "Al", "Al"], "cartesian_positions_angstrom": [[-0.531, 4.37, -15.064], [-4.726, 11.634, -15.106], [-4.259, 5.447, -15.059], [-7.054, 10.288, -15.053], [1.796, 5.719, -15.106], [-1.928, 6.788, -15.104], [-3.326, 9.212, -15.039], [3.196, 3.296, -15.04], [-5.657, 7.871, -15.08], [0.869, 1.948, -15.081], [-2.871, 11.089, -12.98], [-8.93, 10.821, -12.982], [-1.004, 2.497, -12.976], [-1.461, 8.663, -12.971], [-2.4, 4.909, -12.958], [-0.065, 6.244, -12.954], [1.333, 3.854, -12.909], [-3.776, 7.32, -12.91], [-5.188, 9.771, -12.89], [-6.572, 12.165, -12.888], [-6.209, 10.759, -10.279], [-3.11, 5.38, -10.269], [-0.002, 5.374, -10.274], [1.575, 2.707, -10.265], [-4.631, 8.074, -10.262], [-1.538, 2.677, -10.254], [-1.554, 8.088, -10.257], [4.655, 2.688, -10.25], [-3.108, 10.754, -10.252], [-1.556, 6.286, -9.676], [1.559, 6.266, -9.676], [-6.204, 8.961, -9.667], [1.554, 0.903, -9.664], [-4.658, 11.655, -9.66], [0.004, 3.59, -9.654], [-4.652, 6.275, -9.651], [3.118, 3.583, -9.634], [-3.102, 8.976, -9.633], [-1.554, 6.278, -7.754], [-3.105, 3.585, -7.754], [-6.21, 8.965, -7.748], [1.554, 0.899, -7.747], [-4.66, 11.655, -7.745], [0.0, 3.587, -7.745], [-4.658, 6.276, -7.744], [-3.105, 8.968, -7.735], [3.108, 3.585, -7.735], [-0.0, 5.382, -7.183], [-3.104, 5.377, -7.182], [-6.213, 10.758, -7.18], [-3.106, 10.763, -7.175], [-1.552, 8.067, -7.175], [-9.314, 10.757, -7.175], [1.552, 2.689, -7.174], [-4.66, 8.069, -7.174], [-1.554, 2.691, -7.177], [-6.211, 10.759, -5.266], [-4.659, 8.069, -5.262], [-3.105, 10.76, -5.263], [-3.104, 5.378, -5.268], [-1.551, 8.068, -5.264], [-1.553, 2.691, -5.264], [0.0, 5.381, -5.268], [0.002, -0.001, -5.263], [1.553, 2.689, -5.263], [1.554, 0.896, -4.686], [-6.212, 8.966, -4.686], [-4.659, 11.655, -4.687], [-4.657, 6.274, -4.688], [-3.105, 8.966, -4.688], [-3.107, 3.585, -4.688], [-1.553, 6.275, -4.688], [3.106, 3.587, -4.688], [0.0, 3.587, -4.688], [1.553, 0.897, -2.781], [-6.212, 8.966, -2.781], [-4.659, 11.656, -2.781], [-4.659, 6.276, -2.781], [-3.106, 8.966, -2.781], [-3.106, 3.586, -2.781], [-1.553, 6.276, -2.781], [3.106, 3.586, -2.781], [0.0, 3.586, -2.781], [-6.212, 10.759, -2.193], [-4.659, 8.069, -2.193], [-3.106, 10.759, -2.193], [-3.106, 5.38, -2.193], [-1.553, 8.069, -2.193], [-1.553, 2.69, -2.193], [0.0, 5.38, -2.193], [0.0, 0.0, -2.193], [1.553, 2.69, -2.193], [-6.212, 10.759, -0.294], [-4.659, 8.069, -0.294], [-3.106, 10.759, -0.294], [-3.106, 5.38, -0.294], [-1.553, 8.069, -0.294], [-1.553, 2.69, -0.294], [0.0, 5.38, -0.294], [0.0, 0.0, -0.294], [1.553, 2.69, -0.294], [1.553, 0.897, 0.294], [-6.212, 8.966, 0.294], [-4.659, 11.656, 0.294], [-4.659, 6.276, 0.294], [-3.106, 8.966, 0.294], [-3.106, 3.586, 0.294], [-1.553, 6.276, 0.294], [3.106, 3.586, 0.294], [0.0, 3.586, 0.294], [1.553, 0.897, 2.193], [-6.212, 8.966, 2.193], [-4.659, 11.656, 2.193], [-4.659, 6.276, 2.193], [-3.106, 8.966, 2.193], [-3.106, 3.586, 2.193], [-1.553, 6.276, 2.193], [3.106, 3.586, 2.193], [0.0, 3.586, 2.193], [-6.212, 10.759, 2.781], [-4.659, 8.069, 2.781], [-3.106, 10.759, 2.781], [-3.106, 5.38, 2.781], [-1.553, 8.069, 2.781], [-1.553, 2.69, 2.781], [0.0, 5.38, 2.781], [0.0, 0.0, 2.781], [1.553, 2.69, 2.781], [-6.212, 10.764, 4.668], [-4.658, 8.069, 4.666], [-3.105, 10.76, 4.666], [-3.103, 5.376, 4.672], [-1.55, 8.066, 4.668], [-1.553, 2.69, 4.675], [0.004, 5.377, 4.676], [-0.002, 0.003, 4.673], [1.552, 2.693, 4.676], [1.551, 0.9, 5.281], [-6.212, 8.97, 5.269], [-4.658, 11.656, 5.276], [-4.657, 6.274, 5.273], [-3.104, 8.965, 5.267], [-3.104, 3.583, 5.299], [-1.55, 6.271, 5.282], [3.104, 3.59, 5.296], [-0.004, 3.584, 5.296], [-3.1, 8.963, 7.144], [-6.212, 8.975, 7.147], [-4.661, 6.28, 7.152], [-4.654, 11.653, 7.156], [1.55, 0.902, 7.163], [-1.55, 6.269, 7.163], [-0.01, 3.583, 7.183], [3.102, 3.588, 7.184], [-3.104, 3.585, 7.189], [-4.661, 8.079, 7.758], [-1.549, 8.062, 7.765], [-3.094, 10.752, 7.767], [-6.212, 10.77, 7.775], [-4.656, 13.442, 7.784], [-3.112, 5.39, 7.79], [1.544, 2.691, 7.8], [0.002, 5.374, 7.807], [-1.557, 2.685, 7.842], [-4.671, 8.103, 9.626], [-1.546, 8.056, 9.635], [-3.068, 10.731, 9.637], [-4.636, 13.414, 9.655], [-6.209, 10.783, 9.648], [-3.121, 5.425, 9.663], [1.541, 2.685, 9.675], [0.002, 5.376, 9.684], [-1.558, 2.684, 9.737], [-3.1, 8.929, 10.254], [-4.704, 6.321, 10.262], [-6.215, 9.004, 10.26], [-4.613, 11.61, 10.268], [1.54, 0.895, 10.282], [-1.545, 6.276, 10.286], [3.114, 3.535, 10.308], [-3.121, 3.635, 10.31], [0.001, 3.587, 10.346], [-3.341, 3.942, 12.165], [3.273, 3.211, 12.173], [-4.967, 6.611, 12.152], [-4.403, 11.293, 12.157], [-3.042, 8.642, 12.169], [-6.329, 9.264, 12.172], [1.418, 0.994, 12.213], [-1.46, 6.159, 12.215], [0.017, 3.588, 12.267], [-2.345, 10.301, 14.25], [-3.262, 6.504, 14.278], [-6.085, 11.411, 14.282], [-0.407, 1.732, 14.362], [0.391, 5.43, 14.365], [-4.677, 8.957, 14.359], [-1.91, 4.055, 14.398], [-0.951, 7.87, 14.384], [-8.397, 10.042, 14.381], [1.892, 3.103, 14.436], [-0.012, 3.582, 16.58], [3.748, 2.518, 16.539], [-2.798, 8.421, 16.504], [-3.769, 4.641, 16.537], [-6.548, 9.494, 16.505], [2.32, 4.93, 16.561], [1.415, 1.177, 16.548], [-5.129, 7.085, 16.503], [-1.44, 5.983, 16.546], [-4.218, 10.833, 16.504], [0.446, 5.461, 18.713], [-0.47, 1.699, 18.714], [-2.342, 10.304, 18.679], [-3.279, 6.538, 18.692], [-6.063, 11.38, 18.694], [1.862, 3.043, 18.807], [-8.391, 10.032, 18.782], [-0.951, 7.886, 18.781], [-1.884, 4.118, 18.807], [-4.671, 8.959, 18.765], [-1.416, 6.004, 20.853], [2.316, 4.925, 20.861], [-4.203, 10.838, 20.843], [-5.142, 7.079, 20.843], [1.389, 1.155, 20.854], [-3.746, 4.66, 20.855], [-0.012, 3.579, 20.861], [-6.532, 9.494, 20.844], [-2.812, 8.422, 20.844], [3.721, 2.498, 20.855], [-0.945, 7.886, 22.905], [-1.874, 4.12, 22.908], [-8.394, 10.036, 22.904], [-4.668, 8.959, 22.903], [1.855, 3.041, 22.908], [0.455, 5.464, 23.018], [-0.475, 1.696, 23.024], [-2.339, 10.304, 23.007], [-3.274, 6.538, 23.016], [-6.064, 11.379, 23.012], [-1.408, 6.006, 25.171], [2.321, 4.929, 25.175], [-4.198, 10.851, 25.164], [-5.138, 7.072, 25.172], [1.384, 1.158, 25.173], [-3.736, 4.66, 25.174], [-0.007, 3.583, 25.172], [-6.524, 9.501, 25.164], [-2.81, 8.423, 25.171], [3.71, 2.508, 25.174]]}, "structure_relaxed_in_r2scan": {"lattice_angstrom": [[4.659, 2.69, 0.0], [-9.318, 10.759, 0.0], [-4.116, 4.6, 42.428]], "species": ["Al", "Hf", "Al", "Al", "Hf", "Hf", "Al", "Al", "Hf", "Hf", "Al", "Al", "Al", "Al", "Al", "Al", "Al", "Al", "Al", "Al", "Al", "Al", "Al", "Al", "Al", "Al", "Al", "Al", "Al", "N", "N", "N", "N", "N", "N", "N", "N", "N", "Al", "Al", "Al", "Al", "Al", "Al", "Al", "Al", "Al", "N", "N", "N", "N", "N", "N", "N", "N", "N", "Al", "Al", "Al", "Al", "Al", "Al", "Al", "Al", "Al", "N", "N", "N", "N", "N", "N", "N", "N", "N", "Al", "Al", "Al", "Al", "Al", "Al", "Al", "Al", "Al", "N", "N", "N", "N", "N", "N", "N", "N", "N", "Al", "Al", "Al", "Al", "Al", "Al", "Al", "Al", "Al", "N", "N", "N", "N", "N", "N", "N", "N", "N", "Al", "Al", "Al", "Al", "Al", "Al", "Al", "Al", "Al", "N", "N", "N", "N", "N", "N", "N", "N", "N", "Al", "Al", "Al", "Al", "Al", "Al", "Al", "Al", "Al", "N", "N", "N", "N", "N", "N", "N", "N", "N", "Al", "Al", "Al", "Al", "Al", "Al", "Al", "Al", "Al", "N", "N", "N", "N", "N", "N", "N", "N", "N", "Al", "Al", "Al", "Al", "Al", "Al", "Al", "Al", "Al", "N", "N", "N", "N", "N", "N", "N", "N", "N", "Al", "Al", "Al", "Al", "Al", "Al", "Al", "Al", "Al", "Hf", "Hf", "Hf", "Hf", "Hf", "Al", "Al", "Al", "Al", "Al", "Al", "Al", "Al", "Al", "Al", "Al", "Al", "Al", "Al", "Al", "Al", "Al", "Al", "Al", "Al", "Hf", "Hf", "Hf", "Hf", "Hf", "Al", "Al", "Al", "Al", "Al", "Al", "Al", "Al", "Al", "Al", "Hf", "Hf", "Hf", "Hf", "Hf", "Al", "Al", "Al", "Al", "Al", "Al", "Al", "Al", "Al", "Al", "Al", "Al", "Al", "Al", "Al"], "cartesian_positions_angstrom": [[-0.563, 4.344, -15.031], [-4.754, 11.614, -15.129], [-4.296, 5.433, -15.027], [-7.084, 10.271, -15.057], [1.761, 5.696, -15.103], [-1.962, 6.768, -15.101], [-3.348, 9.196, -15.007], [3.171, 3.281, -15.008], [-5.686, 7.861, -15.074], [0.844, 1.928, -15.072], [-2.9, 11.085, -12.966], [-8.948, 10.795, -12.963], [-1.035, 2.485, -12.928], [-1.482, 8.643, -12.919], [-2.433, 4.914, -12.939], [-0.078, 6.217, -12.944], [1.325, 3.819, -12.847], [-3.808, 7.329, -12.859], [-5.206, 9.779, -12.882], [-6.571, 12.139, -12.889], [-6.193, 10.767, -10.296], [-3.102, 5.374, -10.29], [-0.002, 5.383, -10.288], [1.567, 2.735, -10.276], [-4.616, 8.061, -10.278], [-1.535, 2.672, -10.288], [-1.557, 8.098, -10.289], [4.65, 2.685, -10.291], [-3.117, 10.753, -10.289], [-1.556, 6.294, -9.68], [1.564, 6.264, -9.678], [-6.2, 8.959, -9.696], [1.557, 0.912, -9.699], [-4.653, 11.66, -9.658], [-0.006, 3.601, -9.65], [-4.646, 6.266, -9.651], [3.123, 3.583, -9.637], [-3.102, 8.982, -9.637], [-1.553, 6.283, -7.773], [-3.1, 3.583, -7.772], [-6.207, 8.964, -7.779], [1.555, 0.902, -7.78], [-4.654, 11.659, -7.765], [-0.001, 3.592, -7.758], [-4.654, 6.273, -7.759], [-3.102, 8.972, -7.754], [3.113, 3.587, -7.754], [0.0, 5.387, -7.172], [-3.098, 5.376, -7.172], [-6.211, 10.759, -7.183], [-3.1, 10.766, -7.167], [-1.551, 8.07, -7.164], [-9.308, 10.761, -7.168], [1.554, 2.69, -7.17], [-4.658, 8.07, -7.17], [-1.551, 2.691, -7.163], [-6.211, 10.759, -5.279], [-4.659, 8.07, -5.273], [-3.103, 10.763, -5.272], [-3.102, 5.379, -5.275], [-1.551, 8.069, -5.271], [-1.552, 2.691, -5.27], [0.001, 5.383, -5.274], [0.005, 0.001, -5.273], [1.554, 2.689, -5.273], [1.556, 0.897, -4.676], [-6.21, 8.968, -4.676], [-4.659, 11.656, -4.679], [-4.656, 6.277, -4.678], [-3.105, 8.968, -4.678], [-3.105, 3.587, -4.675], [-1.552, 6.276, -4.675], [3.108, 3.586, -4.678], [0.002, 3.588, -4.678], [1.553, 0.897, -2.781], [-6.212, 8.966, -2.781], [-4.659, 11.656, -2.781], [-4.659, 6.276, -2.781], [-3.106, 8.966, -2.781], [-3.106, 3.586, -2.781], [-1.553, 6.276, -2.781], [3.106, 3.586, -2.781], [0.0, 3.586, -2.781], [-6.212, 10.759, -2.193], [-4.659, 8.069, -2.193], [-3.106, 10.759, -2.193], [-3.106, 5.38, -2.193], [-1.553, 8.069, -2.193], [-1.553, 2.69, -2.193], [0.0, 5.38, -2.193], [0.0, 0.0, -2.193], [1.553, 2.69, -2.193], [-6.212, 10.759, -0.294], [-4.659, 8.069, -0.294], [-3.106, 10.759, -0.294], [-3.106, 5.38, -0.294], [-1.553, 8.069, -0.294], [-1.553, 2.69, -0.294], [0.0, 5.38, -0.294], [0.0, 0.0, -0.294], [1.553, 2.69, -0.294], [1.553, 0.897, 0.294], [-6.212, 8.966, 0.294], [-4.659, 11.656, 0.294], [-4.659, 6.276, 0.294], [-3.106, 8.966, 0.294], [-3.106, 3.586, 0.294], [-1.553, 6.276, 0.294], [3.106, 3.586, 0.294], [0.0, 3.586, 0.294], [1.553, 0.897, 2.193], [-6.212, 8.966, 2.193], [-4.659, 11.656, 2.193], [-4.659, 6.276, 2.193], [-3.106, 8.966, 2.193], [-3.106, 3.586, 2.193], [-1.553, 6.276, 2.193], [3.106, 3.586, 2.193], [0.0, 3.586, 2.193], [-6.212, 10.759, 2.781], [-4.659, 8.069, 2.781], [-3.106, 10.759, 2.781], [-3.106, 5.38, 2.781], [-1.553, 8.069, 2.781], [-1.553, 2.69, 2.781], [0.0, 5.38, 2.781], [0.0, 0.0, 2.781], [1.553, 2.69, 2.781], [-6.212, 10.764, 4.675], [-4.658, 8.072, 4.674], [-3.104, 10.761, 4.673], [-3.103, 5.378, 4.679], [-1.549, 8.067, 4.676], [-1.553, 2.691, 4.681], [0.003, 5.378, 4.682], [-0.001, 0.003, 4.68], [1.552, 2.694, 4.682], [1.552, 0.901, 5.274], [-6.212, 8.972, 5.265], [-4.656, 11.658, 5.27], [-4.656, 6.277, 5.268], [-3.102, 8.966, 5.263], [-3.103, 3.586, 5.288], [-1.549, 6.272, 5.276], [3.105, 3.59, 5.286], [-0.004, 3.586, 5.287], [-3.098, 8.964, 7.155], [-6.212, 8.979, 7.158], [-4.657, 6.283, 7.162], [-4.651, 11.653, 7.164], [1.552, 0.904, 7.17], [-1.545, 6.271, 7.172], [-0.006, 3.586, 7.189], [3.105, 3.591, 7.189], [-3.102, 3.589, 7.192], [-4.661, 8.082, 7.74], [-1.545, 8.064, 7.746], [-3.093, 10.753, 7.752], [-6.211, 10.774, 7.759], [-4.655, 13.443, 7.765], [-3.108, 5.392, 7.775], [1.549, 2.694, 7.776], [0.008, 5.378, 7.786], [-1.555, 2.69, 7.819], [-4.671, 8.106, 9.63], [-1.542, 8.058, 9.638], [-3.067, 10.733, 9.648], [-4.635, 13.418, 9.657], [-6.209, 10.79, 9.657], [-3.115, 5.431, 9.674], [1.542, 2.687, 9.672], [0.015, 5.382, 9.689], [-1.554, 2.688, 9.738], [-3.095, 8.926, 10.224], [-4.702, 6.327, 10.233], [-6.216, 9.011, 10.23], [-4.61, 11.616, 10.247], [1.538, 0.903, 10.25], [-1.531, 6.276, 10.252], [3.116, 3.539, 10.272], [-3.109, 3.643, 10.293], [0.008, 3.593, 10.302], [-3.344, 3.943, 12.169], [3.27, 3.242, 12.153], [-4.932, 6.615, 12.132], [-4.442, 11.289, 12.142], [-3.008, 8.659, 12.14], [-6.346, 9.233, 12.145], [1.434, 1.035, 12.177], [-1.469, 6.146, 12.177], [0.042, 3.584, 12.226], [-2.358, 10.301, 14.212], [-3.249, 6.486, 14.236], [-6.111, 11.39, 14.246], [-0.404, 1.734, 14.324], [0.364, 5.413, 14.328], [-4.679, 8.942, 14.274], [-1.928, 4.039, 14.387], [-0.949, 7.87, 14.303], [-8.423, 10.034, 14.304], [1.897, 3.099, 14.394], [-0.02, 3.574, 16.55], [3.737, 2.515, 16.508], [-2.8, 8.425, 16.479], [-3.777, 4.624, 16.509], [-6.562, 9.474, 16.48], [2.311, 4.917, 16.525], [1.406, 1.157, 16.519], [-5.124, 7.07, 16.471], [-1.447, 5.981, 16.518], [-4.238, 10.827, 16.473], [0.442, 5.453, 18.672], [-0.48, 1.69, 18.674], [-2.35, 10.296, 18.636], [-3.284, 6.531, 18.649], [-6.074, 11.37, 18.65], [1.85, 3.032, 18.766], [-8.403, 10.026, 18.749], [-0.955, 7.877, 18.749], [-1.888, 4.11, 18.766], [-4.678, 8.949, 18.733], [-1.419, 5.994, 20.82], [2.31, 4.917, 20.825], [-4.209, 10.833, 20.81], [-5.147, 7.071, 20.809], [1.381, 1.15, 20.82], [-3.749, 4.651, 20.819], [-0.018, 3.572, 20.826], [-6.538, 9.49, 20.811], [-2.818, 8.413, 20.81], [3.711, 2.493, 20.819], [-0.955, 7.879, 22.865], [-1.882, 4.114, 22.869], [-8.403, 10.028, 22.866], [-4.676, 8.951, 22.864], [1.846, 3.031, 22.87], [0.449, 5.457, 23.008], [-0.485, 1.689, 23.008], [-2.348, 10.298, 23.01], [-3.283, 6.531, 23.006], [-6.073, 11.372, 23.008], [-1.416, 6.0, 25.134], [2.314, 4.918, 25.132], [-4.208, 10.844, 25.134], [-5.149, 7.062, 25.138], [1.378, 1.146, 25.139], [-3.746, 4.652, 25.129], [-0.011, 3.571, 25.13], [-6.532, 9.49, 25.13], [-2.821, 8.413, 25.133], [3.7, 2.496, 25.137]]}}], "notes_on_the_results": {"notes": ["the search could add or remove atoms at the chemical potentials given, as if from a reservoir, and the interface energy includes what that gained; had the two crystals been their only source, with pure elements left over, the same cells would give 2.03 J/m², or less if those elements reacted in turn"]}, "run_times": ["structure search with the learned potential PET-MAD, 2 runs (212 to 251 atoms): 759 to 2,041 s each on 16 vCPUs (AMD EPYC, Intel Xeon).", "r²SCAN relaxation in our DFT code (251 atoms): 711 s on 16 vCPUs (AMD EPYC).", "r²SCAN single point in our DFT code (251 atoms): 1,538 s on 16 vCPUs (AMD EPYC)."]}